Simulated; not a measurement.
{"material": "amorphous Al₀.₈Sc₀.₂O₁.₅ on Si", "family": "amorphous insulators on silicon, germanium and other cubic channels", "design": {"channel": "Si", "host": "Al", "guest": "Sc", "share": 0.2, "nitrogen": 0}, "what": "one cell of amorphous Al₀.₈Sc₀.₂O₁.₅", "formula": "Al40Sc10O75", "method": "Quenched from the melt with the learned potential PET-MAD, which also gave the vibrations, and relaxed with its cell in r²SCAN (our DFT code). The gap with vibrations is from one snapshot, so its difference from the gap at rest is noisy. A gap is at Γ. It passes over one filled level for every 20 anions, and up to as many empty ones that are spread over fewer than ten atoms. Our DFT code is version 0.2.0, and VASP is version 6.6.1, in our patched build r10. PET-MAD gives forces in two ways, as the gradient of its energy and by a quicker direct prediction, which needn't agree with it. This cell was quenched with the gradient, and the glasses in the method's own check against measurements with the direct forces. The optical permittivity is from r²SCAN in VASP.", "check_against_measurements": {"summary": "This method failed its check, against internal photoemission from one group on 12 channels and photoemission from seven groups on silicon. Between channels, a change in the insulator's conduction edge over the channel's valence edge was 0.68 eV off (root mean square), where 0.5 was allowed and predicting no change gives 0.70. A change of insulator was 0.69 eV off for electrons, against 0.64, and 0.87 for holes, against 0.92. Without silica, both were about twice as far off as predicting no change. Against internal photoemission, the conduction edges of insulators other than silica lay 0.5 eV too low on silicon, on average, and 0.5 eV too high on germanium. Barriers for holes were 0.7 eV too high on average, and Al₂O₃'s and HfO₂'s on silicon 0.9 to 2.3 eV too high. Nine of the alloy channels weren't compared, SiGe among them. The channel's gap, which the barrier for electrons subtracts, is unchecked, as are the density, the permittivity and the bonds.", "properties": {}}, "caveats": ["By our own rule, a cell is partly crystallised if its cations' strongest Bragg peak is over half a perfect crystal's. Glassy ones have 0.15 to 0.4 of it, and some lie between.", "The hybrid's gaps of these glasses can miss those of real films by about 2 eV either way. Silica's is 9.9 eV against a measured 8.9 (Afanas'ev and Stesmans, 2000)."], "quench_ps": 14.1, "partly_crystallised": false, "density_g_cm3": 3.173, "optical_permittivity_zz": 2.999, "gap_ev": {"r2scan": 4.435, "hse06": 5.501, "dielectric_dependent_pbe0": 7.074, "dielectric_dependent_pbe0_with_vibrations": 6.792}, "cations": {"Al": {"anions_around": 4.525, "median_bond_angstrom": 1.809}, "Sc": {"anions_around": 6.2, "median_bond_angstrom": 2.125}}, "largest_force_left_ev_angstrom": 0.046, "structure_from_learned_potential": {"lattice_angstrom": [[11.27, 0.0, 0.0], [0.0, 11.27, 0.0], [0.0, 0.0, 11.27]], "sites_fractional": [["Al", 0.5808, 0.8924, 0.3083], ["O", 0.8472, 0.4315, 0.1194], ["O", 0.6766, 0.5868, 0.6376], ["O", 0.1316, 0.6919, 0.1255], ["Al", 0.5964, 0.523, 0.9509], ["O", 0.7076, 0.8105, 0.2897], ["O", 0.0845, 0.921, 0.7315], ["Al", 0.5552, 0.4891, 0.6076], ["O", 0.9384, 0.247, 0.5818], ["Sc", 0.8234, 0.1163, 0.5985], ["Al", 0.9807, 0.7531, 0.4979], ["O", 0.8536, 0.7449, 0.5964], ["O", 0.4376, 0.1904, 0.5578], ["Al", 0.5567, 0.3518, 0.3571], ["O", 0.2302, 0.2882, 0.372], ["Al", 0.63, 0.7226, 0.1675], ["O", 0.4721, 0.2065, 0.8293], ["O", 0.2873, 0.5383, 0.4319], ["O", 0.242, 0.5596, 0.9201], ["O", 0.7164, 0.8231, 0.0693], ["O", 0.9652, 0.4136, 0.8672], ["Al", 0.1527, 0.3392, 0.0388], ["O", 0.9444, 0.8383, 0.3738], ["Sc", 0.4454, 0.5963, 0.3401], ["O", 0.6009, 0.3582, 0.6865], ["Al", 0.103, 0.9822, 0.8939], ["O", 0.0343, 0.1288, 0.8476], ["O", 0.8645, 0.9806, 0.2222], ["Al", 0.5303, 0.2138, 0.6824], ["O", 0.8948, 0.6293, 0.9833], ["Al", 0.9824, 0.3793, 0.1906], ["Al", 0.5126, 0.0759, 0.9406], ["O", 0.6848, 0.385, 0.269], ["Al", 0.3967, 0.4544, 0.1261], ["Al", 0.8592, 0.8015, 0.2451], ["O", 0.5713, 0.8163, 0.6671], ["Al", 0.3799, 0.8564, 0.1084], ["Al", 0.3219, 0.6041, 0.5675], ["O", 0.912, 0.912, 0.9146], ["O", 0.4826, 0.9683, 0.8312], ["Al", 0.4612, 0.8491, 0.5589], ["Al", 0.9863, 0.1024, 0.1424], ["Al", 0.9889, 0.6263, 0.1179], ["O", 0.2464, 0.0552, 0.8394], ["O", 0.2415, 0.8915, 0.1891], ["Al", 0.108, 0.8509, 0.088], ["O", 0.1151, 0.8131, 0.5534], ["Al", 0.1683, 0.1959, 0.7886], ["O", 0.2431, 0.2828, 0.9163], ["Al", 0.781, 0.3405, 0.3843], ["O", 0.2138, 0.615, 0.6787], ["O", 0.4913, 0.801, 0.2132], ["O", 0.6012, 0.0325, 0.2379], ["O", 0.6321, 0.0989, 0.6426], ["Sc", 0.9112, 0.8312, 0.7472], ["O", 0.5244, 0.4682, 0.4601], ["Al", 0.4004, 0.2867, 0.9468], ["O", 0.4387, 0.4097, 0.2666], ["Al", 0.866, 0.475, 0.9678], ["O", 0.3031, 0.7986, 0.7548], ["O", 0.3682, 0.7455, 0.9993], ["O", 0.4869, 0.2083, 0.3141], ["Al", 0.9159, 0.9988, 0.373], ["O", 0.75, 0.7766, 0.8264], ["Al", 0.1842, 0.4353, 0.3918], ["O", 0.7744, 0.055, 0.4356], ["Al", 0.116, 0.9753, 0.5792], ["Al", 0.2049, 0.0198, 0.2799], ["O", 0.4083, 0.7175, 0.4948], ["O", 0.0823, 0.3914, 0.5001], ["O", 0.2253, 0.0235, 0.4393], ["O", 0.4263, 0.5468, 0.671], ["O", 0.6104, 0.6067, 0.2794], ["O", 0.0517, 0.0772, 0.2942], ["O", 0.9512, 0.798, 0.1138], ["O", 0.0638, 0.4705, 0.0724], ["O", 0.3642, 0.9627, 0.6198], ["O", 0.9827, 0.6012, 0.5017], ["O", 0.4536, 0.9862, 0.0653], ["O", 0.8607, 0.6327, 0.228], ["O", 0.4824, 0.1976, 0.0501], ["Sc", 0.733, 0.0066, 0.1065], ["Al", 0.338, 0.2685, 0.2663], ["O", 0.6713, 0.0494, 0.9275], ["Sc", 0.0726, 0.2132, 0.4699], ["Al", 0.9577, 0.3302, 0.7193], ["Al", 0.7362, 0.5225, 0.2058], ["O", 0.5497, 0.6294, 0.8494], ["O", 0.0805, 0.0099, 0.0617], ["O", 0.8239, 0.9936, 0.7225], ["Sc", 0.6507, 0.9535, 0.7637], ["Sc", 0.1041, 0.5222, 0.8026], ["O", 0.1825, 0.1316, 0.6245], ["O", 0.9859, 0.0346, 0.5148], ["O", 0.924, 0.3102, 0.3317], ["O", 0.5229, 0.9357, 0.4431], ["O", 0.666, 0.2699, 0.4581], ["O", 0.3485, 0.5909, 0.1683], ["O", 0.8578, 0.4558, 0.6782], ["O", 0.2875, 0.3427, 0.1256], ["O", 0.8538, 0.1306, 0.0568], ["Al", 0.3403, 0.9479, 0.7783], ["Al", 0.8321, 0.5799, 0.5788], ["O", 0.0265, 0.6888, 0.7738], ["O", 0.7216, 0.447, 0.8955], ["Sc", 0.5988, 0.1071, 0.4446], ["O", 0.8184, 0.2439, 0.7702], ["Al", 0.3177, 0.0946, 0.5472], ["O", 0.6561, 0.5887, 0.0757], ["Al", 0.2569, 0.6471, 0.0519], ["Al", 0.8413, 0.7825, 0.9798], ["Al", 0.9702, 0.469, 0.423], ["Al", 0.7414, 0.3803, 0.7553], ["O", 0.3142, 0.1165, 0.2218], ["O", 0.1569, 0.842, 0.9411], ["O", 0.0641, 0.481, 0.294], ["O", 0.1159, 0.3392, 0.7326], ["O", 0.4674, 0.4322, 0.9859], ["Al", 0.4681, 0.1031, 0.1782], ["O", 0.8139, 0.4778, 0.4502], ["Sc", 0.8616, 0.0973, 0.8823], ["O", 0.0523, 0.252, 0.1245], ["Al", 0.151, 0.7648, 0.7107], ["Al", 0.6425, 0.6986, 0.7427], ["Sc", 0.3676, 0.6493, 0.8241]]}, "structure_after_r2scan": {"lattice_angstrom": [[11.176, -0.072, 0.099], [-0.072, 11.281, 0.011], [0.099, 0.011, 11.329]], "sites_fractional": [["Al", 0.5787, 0.8903, 0.3102], ["O", 0.8481, 0.4338, 0.1193], ["O", 0.6788, 0.5852, 0.6402], ["O", 0.132, 0.6942, 0.122], ["Al", 0.5964, 0.5245, 0.9515], ["O", 0.7071, 0.8123, 0.2855], ["O", 0.0868, 0.9215, 0.7292], ["Al", 0.5554, 0.4888, 0.6081], ["O", 0.9387, 0.245, 0.586], ["Sc", 0.8216, 0.1148, 0.5977], ["Al", 0.9815, 0.7534, 0.4935], ["O", 0.8546, 0.7439, 0.5949], ["O", 0.4381, 0.1916, 0.5597], ["Al", 0.5531, 0.3518, 0.3606], ["O", 0.2292, 0.2866, 0.3732], ["Al", 0.6299, 0.7224, 0.1665], ["O", 0.474, 0.2057, 0.8315], ["O", 0.2881, 0.5369, 0.4339], ["O", 0.2424, 0.5611, 0.9179], ["O", 0.7173, 0.8216, 0.0661], ["O", 0.9655, 0.4122, 0.869], ["Al", 0.1543, 0.3381, 0.0393], ["O", 0.945, 0.839, 0.371], ["Sc", 0.444, 0.5976, 0.3414], ["O", 0.6011, 0.3587, 0.6865], ["Al", 0.0973, 0.9833, 0.8928], ["O", 0.0321, 0.1308, 0.8459], ["O", 0.8653, 0.9818, 0.2212], ["Al", 0.5305, 0.2135, 0.6833], ["O", 0.8965, 0.6289, 0.9823], ["Al", 0.9834, 0.3808, 0.1902], ["Al", 0.5112, 0.0756, 0.9418], ["O", 0.6824, 0.3866, 0.2706], ["Al", 0.3991, 0.4521, 0.1287], ["Al", 0.8608, 0.803, 0.243], ["O", 0.5703, 0.8148, 0.67], ["Al", 0.3799, 0.8548, 0.1096], ["Al", 0.3227, 0.6015, 0.5686], ["O", 0.9182, 0.9128, 0.9103], ["O", 0.4781, 0.9676, 0.8346], ["Al", 0.4597, 0.8483, 0.5633], ["Al", 0.9847, 0.1006, 0.1427], ["Al", 0.9886, 0.6277, 0.115], ["O", 0.2444, 0.0597, 0.8372], ["O", 0.2399, 0.8918, 0.1895], ["Al", 0.1107, 0.8536, 0.0846], ["O", 0.1145, 0.8135, 0.5515], ["Al", 0.1692, 0.1978, 0.7886], ["O", 0.2434, 0.284, 0.916], ["Al", 0.778, 0.3427, 0.3839], ["O", 0.21, 0.6136, 0.6758], ["O", 0.4892, 0.7996, 0.2149], ["O", 0.6, 0.0314, 0.2412], ["O", 0.6309, 0.0977, 0.6433], ["Sc", 0.9123, 0.8334, 0.7427], ["O", 0.523, 0.4687, 0.462], ["Al", 0.4009, 0.2856, 0.9491], ["O", 0.4362, 0.4088, 0.2696], ["Al", 0.8647, 0.4751, 0.9675], ["O", 0.3035, 0.7971, 0.7513], ["O", 0.3688, 0.7449, 0.0008], ["O", 0.4865, 0.2078, 0.3149], ["Al", 0.917, 0.9995, 0.372], ["O", 0.7527, 0.7762, 0.826], ["Al", 0.1853, 0.4342, 0.3912], ["O", 0.775, 0.057, 0.4338], ["Al", 0.1161, 0.9751, 0.5773], ["Al", 0.2042, 0.0186, 0.2819], ["O", 0.4085, 0.7174, 0.4961], ["O", 0.0803, 0.3926, 0.4998], ["O", 0.2274, 0.0218, 0.4399], ["O", 0.4266, 0.5484, 0.6723], ["O", 0.61, 0.608, 0.2797], ["O", 0.0523, 0.0762, 0.294], ["O", 0.9517, 0.8, 0.1102], ["O", 0.0686, 0.4706, 0.0721], ["O", 0.3637, 0.964, 0.6222], ["O", 0.9839, 0.6022, 0.496], ["O", 0.4569, 0.9846, 0.0683], ["O", 0.8611, 0.634, 0.227], ["O", 0.4829, 0.1967, 0.051], ["Sc", 0.731, 0.0034, 0.1059], ["Al", 0.3378, 0.2664, 0.2663], ["O", 0.6706, 0.0473, 0.928], ["Sc", 0.0753, 0.2145, 0.4759], ["Al", 0.9588, 0.329, 0.7219], ["Al", 0.735, 0.5232, 0.2061], ["O", 0.5512, 0.6304, 0.8511], ["O", 0.0799, 0.0112, 0.06], ["O", 0.8223, 0.9941, 0.7232], ["Sc", 0.6473, 0.9535, 0.7646], ["Sc", 0.1027, 0.524, 0.8028], ["O", 0.1812, 0.1329, 0.6225], ["O", 0.9853, 0.0324, 0.5142], ["O", 0.9217, 0.3142, 0.331], ["O", 0.5241, 0.9336, 0.4463], ["O", 0.6626, 0.2702, 0.4587], ["O", 0.3478, 0.5876, 0.1682], ["O", 0.8626, 0.4565, 0.6788], ["O", 0.2893, 0.3387, 0.1254], ["O", 0.8528, 0.1273, 0.056], ["Al", 0.335, 0.9476, 0.7811], ["Al", 0.835, 0.579, 0.5789], ["O", 0.025, 0.6899, 0.7738], ["O", 0.7215, 0.4492, 0.8949], ["Sc", 0.5985, 0.1063, 0.443], ["O", 0.8153, 0.2458, 0.7727], ["Al", 0.3185, 0.0939, 0.5482], ["O", 0.6544, 0.5876, 0.077], ["Al", 0.2579, 0.6424, 0.0526], ["Al", 0.8451, 0.7831, 0.9765], ["Al", 0.9701, 0.4682, 0.4209], ["Al", 0.7412, 0.3827, 0.7552], ["O", 0.3142, 0.1151, 0.2222], ["O", 0.1618, 0.8484, 0.9383], ["O", 0.0681, 0.4794, 0.293], ["O", 0.118, 0.3392, 0.7313], ["O", 0.4686, 0.4311, 0.9875], ["Al", 0.4693, 0.1022, 0.1792], ["O", 0.8127, 0.4772, 0.4526], ["Sc", 0.8584, 0.0998, 0.881], ["O", 0.0498, 0.2519, 0.1245], ["Al", 0.1509, 0.7639, 0.7064], ["Al", 0.6452, 0.6985, 0.7426], ["Sc", 0.3699, 0.6521, 0.8247]]}, "run_times": ["r²SCAN and HSE06 on the channel's crystal in our DFT code (8 atoms): 26 s on 16 vCPUs (Intel Xeon).", "melt and quench of the insulator on the channel with PET-MAD, 10 runs (239 atoms): 717 to 1,702 s each on 16 vCPUs (AMD EPYC, Intel Xeon).", "r²SCAN relaxation of the stack in our DFT code, 10 runs (239 atoms): 84 to 272 s each on 16 vCPUs (AMD EPYC, Intel Xeon).", "melt, quench and vibrations of the glass with PET-MAD, on its energy's gradient, 6 runs (125 atoms): 2,497 to 2,616 s each on 4 vCPUs (Intel Xeon).", "r²SCAN relaxation of the glass in our DFT code, 6 runs (125 atoms): 159 to 371 s each on 16 vCPUs (Intel Xeon).", "levels of the glass in our DFT code, once with HSE06 and twice with dielectric-dependent PBE0, 6 runs (125 atoms): 276 to 1,041 s each on 16 vCPUs (Intel Xeon)."]}